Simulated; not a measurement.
{"material": "amorphous Sr₀.₇Si₀.₃O₁.₃ on GaN", "family": "amorphous insulators on GaN and silicon carbide", "design": {"channel": "GaN", "host": "Sr", "guest": "Si", "share": 0.3, "nitrogen": 0}, "what": "one periodic stack of amorphous Sr₀.₇Si₀.₃O₁.₃ and GaN(0001), with two interfaces", "formula": "Ga120Sr35H18N120O74Si15", "method": "Quenched from the melt with the learned potential PET-MAD, and partly relaxed in r²SCAN with the channel's inner planes held. The barriers use this stack's line-up, HSE06 edges for the channel, and dielectric-dependent PBE0 edges for the vibrating glass. The channel is two mirrored halves, whose backs are capped with hydrogen and face each other across a gap.", "check_against_measurements": {"summary": "Barriers for holes were compared with 18 photoemission values from three groups, mostly of simple oxides on GaN. A change of insulator within one group's values was 0.63 eV off, against 1.03 eV for predicting no change, but among the metal oxides alone it was hardly better than predicting no change. Barriers for electrons failed the same check (1.6 eV off, no better than no change), and oxynitrides, the interface's own dipole and the other properties are unchecked.", "properties": {"barrier for holes": {"bar": "missed, with an error in a change of 0.63 eV, where 0.5 was allowed and predicting no change gives 1.03", "least_change_taken_as_resolved": "0.65 eV"}}, "failed": {"barrier for electrons": "an error in a change of 1.63 eV, against a bar of 0.50 and 1.60 for predicting no change"}}, "known_limit": "Against 12 measured cases on GaN and SiC, ten of this method's conduction edges were within about 0.8 eV, as often high as low. MgO's was about 3 eV too low, and that of an oxide of Al and Ti 1.5 eV too high. So a change in the barrier for electrons between insulators was no better than predicting none.", "caveats": ["By our own rule, a cell is partly crystallised if its cations' strongest Bragg peak is over half a perfect crystal's. Glassy ones have 0.15 to 0.4 of it, and some lie between.", "The hybrid's gaps of these glasses can miss those of real films by about 2 eV either way. Silica's is 9.9 eV against a measured 8.9 (Afanas'ev and Stesmans, 2000), and MgO's barriers on GaN are 2.3 eV for holes and 0.1 for electrons, against a measured 1.2 and 2.8 (Supardan and colleagues, 2019)."], "quench_ps": 13.8, "partly_crystallised": false, "strongest_bragg_peak_of_the_cations": 0.245, "barriers_ev": {"electrons": 1.086, "holes": 1.523}, "r2scan_gap_at_one_k_point_ev": 1.861, "largest_force_left_ev_angstrom": 0.477, "structure_from_learned_potential": {"lattice_angstrom": [[9.567, 5.524, 0.0], [-9.567, 5.524, 0.0], [0.0, 0.0, 51.611]], "sites_fractional": [["Ga", 0.0074, 0.5019, 0.5414], ["Ga", 0.1629, 0.8284, 0.5451], ["Ga", 0.0054, 0.0044, 0.5463], ["Ga", 0.1735, 0.3362, 0.5457], ["Ga", 0.3373, 0.6695, 0.5435], ["Ga", 0.3391, 0.1718, 0.5455], ["Ga", 0.5177, 0.5018, 0.5418], ["Ga", 0.6721, 0.8432, 0.5435], ["Ga", 0.5048, 0.0048, 0.5447], ["Ga", 0.6679, 0.3497, 0.5404], ["Ga", 0.8208, 0.6518, 0.5415], ["Ga", 0.8383, 0.172, 0.5426], ["N", 0.1724, 0.6702, 0.5303], ["N", 0.3321, 0.9976, 0.5336], ["N", 0.1718, 0.1682, 0.5319], ["N", 0.3457, 0.505, 0.5327], ["N", 0.5031, 0.8384, 0.5314], ["N", 0.497, 0.3311, 0.5286], ["N", 0.6696, 0.6785, 0.5302], ["N", 0.8398, 0.0054, 0.5312], ["N", 0.6683, 0.1759, 0.5321], ["N", 0.843, 0.5008, 0.5288], ["N", 0.9944, 0.8263, 0.5333], ["N", 0.0056, 0.3349, 0.5309], ["Ga", 0.1677, 0.6679, 0.493], ["Ga", 0.3331, 0.9999, 0.4945], ["Ga", 0.1675, 0.167, 0.4943], ["Ga", 0.3343, 0.5001, 0.4941], ["Ga", 0.5002, 0.8338, 0.4936], ["Ga", 0.4982, 0.3322, 0.4919], ["Ga", 0.6666, 0.6686, 0.4926], ["Ga", 0.835, 0.0004, 0.4936], ["Ga", 0.6667, 0.1674, 0.4935], ["Ga", 0.835, 0.5002, 0.4918], ["Ga", 0.9999, 0.8332, 0.4943], ["Ga", 0.0012, 0.3332, 0.4933], ["N", 0.0, 0.5, 0.4809], ["N", 0.1667, 0.8333, 0.4809], ["N", 0.0, 0.0, 0.4809], ["N", 0.1667, 0.3333, 0.4809], ["N", 0.3333, 0.6667, 0.4809], ["N", 0.3333, 0.1667, 0.4809], ["N", 0.5, 0.5, 0.4809], ["N", 0.6667, 0.8333, 0.4809], ["N", 0.5, 0.0, 0.4809], ["N", 0.6667, 0.3333, 0.4809], ["N", 0.8333, 0.6667, 0.4809], ["N", 0.8333, 0.1667, 0.4809], ["Ga", 0.0, 0.5, 0.443], ["Ga", 0.1667, 0.8333, 0.443], ["Ga", 0.0, 0.0, 0.443], ["Ga", 0.1667, 0.3333, 0.443], ["Ga", 0.3333, 0.6667, 0.443], ["Ga", 0.3333, 0.1667, 0.443], ["Ga", 0.5, 0.5, 0.443], ["Ga", 0.6667, 0.8333, 0.443], ["Ga", 0.5, 0.0, 0.443], ["Ga", 0.6667, 0.3333, 0.443], ["Ga", 0.8333, 0.6667, 0.443], ["Ga", 0.8333, 0.1667, 0.443], ["N", 0.1667, 0.6667, 0.4306], ["N", 0.3333, 1.0, 0.4306], ["N", 0.1667, 0.1667, 0.4306], ["N", 0.3333, 0.5, 0.4306], ["N", 0.5, 0.8333, 0.4306], ["N", 0.5, 0.3333, 0.4306], ["N", 0.6667, 0.6667, 0.4306], ["N", 0.8333, 1.0, 0.4306], ["N", 0.6667, 0.1667, 0.4306], ["N", 0.8333, 0.5, 0.4306], ["N", 0.0, 0.8333, 0.4306], ["N", 1.0, 0.3333, 0.4306], ["Ga", 0.1667, 0.6667, 0.3927], ["Ga", 0.3333, 1.0, 0.3927], ["Ga", 0.1667, 0.1667, 0.3927], ["Ga", 0.3333, 0.5, 0.3927], ["Ga", 0.5, 0.8333, 0.3927], ["Ga", 0.5, 0.3333, 0.3927], ["Ga", 0.6667, 0.6667, 0.3927], ["Ga", 0.8333, 1.0, 0.3927], ["Ga", 0.6667, 0.1667, 0.3927], ["Ga", 0.8333, 0.5, 0.3927], ["Ga", 0.0, 0.8333, 0.3927], ["Ga", 1.0, 0.3333, 0.3927], ["N", 0.0, 0.5, 0.3803], ["N", 0.1667, 0.8333, 0.3803], ["N", 0.0, 0.0, 0.3803], ["N", 0.1667, 0.3333, 0.3803], ["N", 0.3333, 0.6667, 0.3803], ["N", 0.3333, 0.1667, 0.3803], ["N", 0.5, 0.5, 0.3803], ["N", 0.6667, 0.8333, 0.3803], ["N", 0.5, 0.0, 0.3803], ["N", 0.6667, 0.3333, 0.3803], ["N", 0.8333, 0.6667, 0.3803], ["N", 0.8333, 0.1667, 0.3803], ["Ga", 0.0, 0.5, 0.3423], ["Ga", 0.1667, 0.8333, 0.3423], ["Ga", 0.0, 0.0, 0.3423], ["Ga", 0.1667, 0.3333, 0.3423], ["Ga", 0.3333, 0.6667, 0.3423], ["Ga", 0.3333, 0.1667, 0.3423], ["Ga", 0.5, 0.5, 0.3423], ["Ga", 0.6667, 0.8333, 0.3423], ["Ga", 0.5, 0.0, 0.3423], ["Ga", 0.6667, 0.3333, 0.3423], ["Ga", 0.8333, 0.6667, 0.3423], ["Ga", 0.8333, 0.1667, 0.3423], ["N", 0.1667, 0.6667, 0.3299], ["N", 0.3333, 1.0, 0.3299], ["N", 0.1667, 0.1667, 0.3299], ["N", 0.3333, 0.5, 0.3299], ["N", 0.5, 0.8333, 0.3299], ["N", 0.5, 0.3333, 0.3299], ["N", 0.6667, 0.6667, 0.3299], ["N", 0.8333, 1.0, 0.3299], ["N", 0.6667, 0.1667, 0.3299], ["N", 0.8333, 0.5, 0.3299], ["N", 0.0, 0.8333, 0.3299], ["N", 1.0, 0.3333, 0.3299], ["H", 0.3333, 1.0, 0.3102], ["H", 0.1667, 0.1667, 0.3102], ["H", 0.3333, 0.5, 0.3102], ["H", 0.5, 0.8333, 0.3102], ["H", 0.6667, 0.6667, 0.3102], ["H", 0.6667, 0.1667, 0.3102], ["H", 0.8333, 0.5, 0.3102], ["H", 0.0, 0.8333, 0.3102], ["H", 1.0, 0.3333, 0.3102], ["Ga", 0.0078, 0.4982, 0.996], ["Ga", 0.1582, 0.8297, 0.9977], ["Ga", 0.9947, 0.9979, 0.9994], ["Ga", 0.1695, 0.3301, 0.0007], ["Ga", 0.338, 0.6601, 0.9977], ["Ga", 0.335, 0.1633, 0.9988], ["Ga", 0.4995, 0.4939, 0.0024], ["Ga", 0.6649, 0.8304, 0.0042], ["Ga", 0.4944, 0.993, 0.9972], ["Ga", 0.669, 0.3323, 0.9972], ["Ga", 0.8332, 0.6635, 0.0076], ["Ga", 0.8296, 0.1624, 0.0003], ["N", 0.1699, 0.6665, 0.0105], ["N", 0.3278, 0.995, 0.0112], ["N", 0.1651, 0.1597, 0.0119], ["N", 0.3337, 0.4964, 0.0135], ["N", 0.4969, 0.8298, 0.0126], ["N", 0.5018, 0.3272, 0.0126], ["N", 0.6646, 0.6605, 0.0142], ["N", 0.8335, 0.9997, 0.014], ["N", 0.6628, 0.1629, 0.0114], ["N", 0.8395, 0.4986, 0.0117], ["N", 0.9966, 0.8342, 0.013], ["N", 1.0, 0.3297, 0.0112], ["Ga", 0.1673, 0.6666, 0.0487], ["Ga", 0.333, 0.9995, 0.0492], ["Ga", 0.1671, 0.1658, 0.0499], ["Ga", 0.333, 0.5005, 0.0506], ["Ga", 0.4977, 0.8332, 0.0501], ["Ga", 0.5004, 0.3313, 0.0501], ["Ga", 0.665, 0.6656, 0.052], ["Ga", 0.8346, 0.0012, 0.051], ["Ga", 0.6652, 0.1654, 0.0493], ["Ga", 0.8343, 0.4967, 0.0503], ["Ga", 0.0023, 0.8359, 0.051], ["Ga", 0.0001, 0.3333, 0.0495], ["N", 0.0, 0.5, 0.0627], ["N", 0.1667, 0.8333, 0.0627], ["N", 0.0, 0.0, 0.0627], ["N", 0.1667, 0.3333, 0.0627], ["N", 0.3333, 0.6667, 0.0627], ["N", 0.3333, 0.1667, 0.0627], ["N", 0.5, 0.5, 0.0627], ["N", 0.6667, 0.8333, 0.0627], ["N", 0.5, 0.0, 0.0627], ["N", 0.6667, 0.3333, 0.0627], ["N", 0.8333, 0.6667, 0.0627], ["N", 0.8333, 0.1667, 0.0627], ["Ga", 0.0, 0.5, 0.1006], ["Ga", 0.1667, 0.8333, 0.1006], ["Ga", 0.0, 0.0, 0.1006], ["Ga", 0.1667, 0.3333, 0.1006], ["Ga", 0.3333, 0.6667, 0.1006], ["Ga", 0.3333, 0.1667, 0.1006], ["Ga", 0.5, 0.5, 0.1006], ["Ga", 0.6667, 0.8333, 0.1006], ["Ga", 0.5, 0.0, 0.1006], ["Ga", 0.6667, 0.3333, 0.1006], ["Ga", 0.8333, 0.6667, 0.1006], ["Ga", 0.8333, 0.1667, 0.1006], ["N", 0.1667, 0.6667, 0.113], ["N", 0.3333, 1.0, 0.113], ["N", 0.1667, 0.1667, 0.113], ["N", 0.3333, 0.5, 0.113], ["N", 0.5, 0.8333, 0.113], ["N", 0.5, 0.3333, 0.113], ["N", 0.6667, 0.6667, 0.113], ["N", 0.8333, 1.0, 0.113], ["N", 0.6667, 0.1667, 0.113], ["N", 0.8333, 0.5, 0.113], ["N", 0.0, 0.8333, 0.113], ["N", 1.0, 0.3333, 0.113], ["Ga", 0.1667, 0.6667, 0.151], ["Ga", 0.3333, 1.0, 0.151], ["Ga", 0.1667, 0.1667, 0.151], ["Ga", 0.3333, 0.5, 0.151], ["Ga", 0.5, 0.8333, 0.151], ["Ga", 0.5, 0.3333, 0.151], ["Ga", 0.6667, 0.6667, 0.151], ["Ga", 0.8333, 1.0, 0.151], ["Ga", 0.6667, 0.1667, 0.151], ["Ga", 0.8333, 0.5, 0.151], ["Ga", 0.0, 0.8333, 0.151], ["Ga", 1.0, 0.3333, 0.151], ["N", 0.0, 0.5, 0.1634], ["N", 0.1667, 0.8333, 0.1634], ["N", 0.0, 0.0, 0.1634], ["N", 0.1667, 0.3333, 0.1634], ["N", 0.3333, 0.6667, 0.1634], ["N", 0.3333, 0.1667, 0.1634], ["N", 0.5, 0.5, 0.1634], ["N", 0.6667, 0.8333, 0.1634], ["N", 0.5, 0.0, 0.1634], ["N", 0.6667, 0.3333, 0.1634], ["N", 0.8333, 0.6667, 0.1634], ["N", 0.8333, 0.1667, 0.1634], ["Ga", 0.0, 0.5, 0.2013], ["Ga", 0.1667, 0.8333, 0.2013], ["Ga", 0.0, 0.0, 0.2013], ["Ga", 0.1667, 0.3333, 0.2013], ["Ga", 0.3333, 0.6667, 0.2013], ["Ga", 0.3333, 0.1667, 0.2013], ["Ga", 0.5, 0.5, 0.2013], ["Ga", 0.6667, 0.8333, 0.2013], ["Ga", 0.5, 0.0, 0.2013], ["Ga", 0.6667, 0.3333, 0.2013], ["Ga", 0.8333, 0.6667, 0.2013], ["Ga", 0.8333, 0.1667, 0.2013], ["N", 0.1667, 0.6667, 0.2137], ["N", 0.3333, 1.0, 0.2137], ["N", 0.1667, 0.1667, 0.2137], ["N", 0.3333, 0.5, 0.2137], ["N", 0.5, 0.8333, 0.2137], ["N", 0.5, 0.3333, 0.2137], ["N", 0.6667, 0.6667, 0.2137], ["N", 0.8333, 1.0, 0.2137], ["N", 0.6667, 0.1667, 0.2137], ["N", 0.8333, 0.5, 0.2137], ["N", 0.0, 0.8333, 0.2137], ["N", 1.0, 0.3333, 0.2137], ["H", 0.3333, 1.0, 0.2335], ["H", 0.1667, 0.1667, 0.2335], ["H", 0.3333, 0.5, 0.2335], ["H", 0.5, 0.8333, 0.2335], ["H", 0.6667, 0.6667, 0.2335], ["H", 0.6667, 0.1667, 0.2335], ["H", 0.8333, 0.5, 0.2335], ["H", 0.0, 0.8333, 0.2335], ["H", 1.0, 0.3333, 0.2335], ["Sr", 0.2723, 0.7742, 0.9439], ["Sr", 0.6462, 0.1561, 0.9371], ["O", 0.123, 0.2948, 0.6404], ["O", 0.2799, 0.7487, 0.7618], ["Si", 0.5525, 0.2528, 0.8306], ["Sr", 0.1837, 0.4921, 0.666], ["O", 0.8516, 0.4947, 0.7728], ["O", 0.6703, 0.3736, 0.8109], ["O", 0.56, 0.1123, 0.8288], ["O", 0.3968, 0.2056, 0.5791], ["O", 0.6061, 0.8922, 0.8024], ["Sr", 0.1199, 0.4969, 0.8593], ["O", 0.9854, 0.4399, 0.6972], ["Si", 0.1107, 0.7439, 0.8931], ["Si", 0.1305, 0.7516, 0.8288], ["O", 0.391, 0.8972, 0.6411], ["O", 0.1712, 0.3514, 0.5798], ["O", 0.2133, 0.1342, 0.8739], ["Sr", 0.4583, 0.4538, 0.8034], ["O", 0.8805, 0.8878, 0.6983], ["Sr", 0.8005, 0.9243, 0.8863], ["O", 0.8122, 0.1189, 0.9647], ["O", 0.8212, 0.367, 0.6335], ["O", 0.3413, 0.1937, 0.9621], ["O", 0.1201, 0.2958, 0.6995], ["Sr", 0.2251, 0.8127, 0.7222], ["O", 0.861, 0.366, 0.8597], ["Sr", 0.8154, 0.5988, 0.8599], ["Si", 0.6876, 0.0138, 0.5912], ["Si", 0.9906, 0.9004, 0.7204], ["Si", 0.7592, 0.3418, 0.7869], ["O", 0.6884, 0.0049, 0.622], ["Sr", 0.9153, 0.5675, 0.6596], ["O", 0.9606, 0.9938, 0.963], ["O", 0.0281, 0.0039, 0.5806], ["O", 0.0283, 0.4969, 0.9611], ["O", 0.4018, 0.2371, 0.8247], ["Sr", 0.2943, 0.0363, 0.6681], ["Sr", 0.6676, 0.9077, 0.6995], ["Si", 0.7068, 0.8277, 0.8091], ["O", 0.9636, 0.7418, 0.8967], ["O", 0.7355, 0.9353, 0.9271], ["O", 0.434, 0.7064, 0.6647], ["Sr", 0.5601, 0.4666, 0.6632], ["Sr", 0.1303, 0.0373, 0.8311], ["Si", 0.3725, 0.8148, 0.6684], ["O", 0.9894, 0.7603, 0.8237], ["O", 0.6931, 0.7794, 0.8403], ["O", 0.9678, 0.2871, 0.7392], ["O", 0.2931, 0.4299, 0.7709], ["Sr", 0.3483, 0.0095, 0.606], ["O", 0.0167, 0.5253, 0.5769], ["O", 0.8165, 0.1534, 0.5783], ["O", 0.6609, 0.1296, 0.8828], ["Sr", 0.4489, 0.9766, 0.7886], ["Sr", 0.4728, 0.7567, 0.617], ["O", 0.9713, 0.746, 0.7293], ["O", 0.432, 0.549, 0.8447], ["Sr", 0.877, 0.5489, 0.9382], ["O", 0.4706, 0.9788, 0.9624], ["O", 0.111, 0.8229, 0.9635], ["O", 0.1525, 0.7965, 0.5826], ["O", 0.1535, 0.9994, 0.7087], ["Sr", 0.4232, 0.95, 0.8658], ["Sr", 0.902, 0.7515, 0.7774], ["O", 0.6249, 0.6346, 0.8821], ["Si", 0.7244, 0.2954, 0.8784], ["Sr", 0.1128, 0.388, 0.9302], ["Sr", 0.1002, 0.5002, 0.777], ["Si", 0.0949, 0.1767, 0.881], ["O", 0.743, 0.3829, 0.9042], ["O", 0.8424, 0.1599, 0.6928], ["O", 0.6944, 0.8265, 0.9697], ["O", 0.8676, 0.9478, 0.8035], ["O", 0.7014, 0.3538, 0.963], ["O", 0.6598, 0.6867, 0.7916], ["Sr", 0.1433, 0.0089, 0.9327], ["Sr", 0.8048, 0.0707, 0.7645], ["O", 0.1689, 0.3461, 0.8825], ["Sr", 0.4673, 0.7007, 0.7638], ["O", 0.4704, 0.2372, 0.6417], ["O", 0.3093, 0.681, 0.5789], ["O", 0.6752, 0.504, 0.5649], ["O", 0.455, 0.9383, 0.69], ["Si", 0.8061, 0.9732, 0.9553], ["O", 0.5393, 0.0063, 0.5808], ["O", 0.603, 0.3198, 0.8605], ["O", 0.107, 0.6054, 0.9054], ["O", 0.2086, 0.7294, 0.6774], ["O", 0.1349, 0.7313, 0.8613], ["O", 0.2105, 0.3313, 0.9659], ["O", 0.3607, 0.384, 0.9244], ["O", 0.9824, 0.9787, 0.7472], ["Sr", 0.4133, 0.3714, 0.8797], ["O", 0.6228, 0.8925, 0.7416], ["O", 0.7433, 0.6025, 0.6333], ["O", 0.2644, 0.9042, 0.8231], ["O", 0.4986, 0.4777, 0.9667], ["O", 0.6451, 0.2171, 0.7688], ["O", 0.7014, 0.4181, 0.6866], ["Si", 0.1573, 0.6514, 0.5909], ["Sr", 0.8186, 0.4615, 0.7259], ["Sr", 0.9866, 0.3357, 0.6086], ["Sr", 0.0152, 0.0947, 0.6682], ["Si", 0.9737, 0.2939, 0.7074], ["Sr", 0.2089, 0.2046, 0.6072], ["O", 0.5134, 0.7949, 0.8718], ["Si", 0.5517, 0.6841, 0.8598], ["Sr", 0.6536, 0.3883, 0.6076], ["O", 0.8675, 0.2924, 0.7978], ["O", 0.9788, 0.1106, 0.8571], ["Sr", 0.7966, 0.1389, 0.8343], ["O", 0.6724, 0.8652, 0.5796], ["O", 0.0178, 0.109, 0.9081], ["O", 0.1531, 0.6139, 0.621], ["Si", 0.3571, 0.3459, 0.9546], ["Sr", 0.6726, 0.1988, 0.6625], ["O", 0.2471, 0.8852, 0.9032], ["Sr", 0.5409, 0.6699, 0.9365], ["Sr", 0.1696, 0.2312, 0.7414], ["O", 0.1326, 0.6168, 0.818], ["O", 0.1205, 0.9875, 0.637], ["Sr", 0.9406, 0.8205, 0.6098], ["O", 0.3601, 0.6453, 0.9629]]}, "structure_after_r2scan": {"lattice_angstrom": [[9.567, 5.524, 0.0], [-9.567, 5.524, 0.0], [0.0, 0.0, 51.611]], "sites_fractional": [["Ga", 0.0054, 0.5, 0.5413], ["Ga", 0.1614, 0.826, 0.5444], ["Ga", 0.0074, 0.0031, 0.5465], ["Ga", 0.1692, 0.3339, 0.5463], ["Ga", 0.3357, 0.6673, 0.544], ["Ga", 0.3382, 0.1733, 0.5458], ["Ga", 0.5164, 0.5007, 0.5419], ["Ga", 0.6719, 0.8402, 0.5426], ["Ga", 0.5041, 0.002, 0.5452], ["Ga", 0.6676, 0.3485, 0.5409], ["Ga", 0.8201, 0.6506, 0.542], ["Ga", 0.8377, 0.1699, 0.5427], ["N", 0.1717, 0.6677, 0.5301], ["N", 0.3328, 0.998, 0.534], ["N", 0.1715, 0.1686, 0.5319], ["N", 0.3434, 0.5025, 0.5332], ["N", 0.5017, 0.8363, 0.5316], ["N", 0.4973, 0.3305, 0.5287], ["N", 0.669, 0.6756, 0.5298], ["N", 0.8403, 0.0043, 0.5312], ["N", 0.6669, 0.1736, 0.5326], ["N", 0.8413, 0.4997, 0.5289], ["N", 0.9937, 0.8251, 0.5329], ["N", 0.0032, 0.3332, 0.5308], ["Ga", 0.1676, 0.6674, 0.493], ["Ga", 0.3333, 0.0002, 0.4947], ["Ga", 0.1674, 0.1673, 0.4944], ["Ga", 0.3339, 0.4997, 0.4943], ["Ga", 0.4997, 0.8335, 0.4936], ["Ga", 0.4983, 0.3321, 0.492], ["Ga", 0.6668, 0.6682, 0.4924], ["Ga", 0.8355, 0.0007, 0.4936], ["Ga", 0.6665, 0.1673, 0.4938], ["Ga", 0.8349, 0.5002, 0.4919], ["Ga", 0.9992, 0.8329, 0.4943], ["Ga", 0.0009, 0.333, 0.4933], ["N", 0.0, 0.5, 0.4809], ["N", 0.1667, 0.8333, 0.4809], ["N", 0.0, 0.0, 0.4809], ["N", 0.1667, 0.3333, 0.4809], ["N", 0.3333, 0.6667, 0.4809], ["N", 0.3333, 0.1667, 0.4809], ["N", 0.5, 0.5, 0.4809], ["N", 0.6667, 0.8333, 0.4809], ["N", 0.5, 0.0, 0.4809], ["N", 0.6667, 0.3333, 0.4809], ["N", 0.8333, 0.6667, 0.4809], ["N", 0.8333, 0.1667, 0.4809], ["Ga", 0.0, 0.5, 0.443], ["Ga", 0.1667, 0.8333, 0.443], ["Ga", 0.0, 0.0, 0.443], ["Ga", 0.1667, 0.3333, 0.443], ["Ga", 0.3333, 0.6667, 0.443], ["Ga", 0.3333, 0.1667, 0.443], ["Ga", 0.5, 0.5, 0.443], ["Ga", 0.6667, 0.8333, 0.443], ["Ga", 0.5, 0.0, 0.443], ["Ga", 0.6667, 0.3333, 0.443], ["Ga", 0.8333, 0.6667, 0.443], ["Ga", 0.8333, 0.1667, 0.443], ["N", 0.1667, 0.6667, 0.4306], ["N", 0.3333, 1.0, 0.4306], ["N", 0.1667, 0.1667, 0.4306], ["N", 0.3333, 0.5, 0.4306], ["N", 0.5, 0.8333, 0.4306], ["N", 0.5, 0.3333, 0.4306], ["N", 0.6667, 0.6667, 0.4306], ["N", 0.8333, 1.0, 0.4306], ["N", 0.6667, 0.1667, 0.4306], ["N", 0.8333, 0.5, 0.4306], ["N", 0.0, 0.8333, 0.4306], ["N", 1.0, 0.3333, 0.4306], ["Ga", 0.1667, 0.6667, 0.3927], ["Ga", 0.3333, 1.0, 0.3927], ["Ga", 0.1667, 0.1667, 0.3927], ["Ga", 0.3333, 0.5, 0.3927], ["Ga", 0.5, 0.8333, 0.3927], ["Ga", 0.5, 0.3333, 0.3927], ["Ga", 0.6667, 0.6667, 0.3927], ["Ga", 0.8333, 1.0, 0.3927], ["Ga", 0.6667, 0.1667, 0.3927], ["Ga", 0.8333, 0.5, 0.3927], ["Ga", 0.0, 0.8333, 0.3927], ["Ga", 1.0, 0.3333, 0.3927], ["N", 0.0, 0.5, 0.3803], ["N", 0.1667, 0.8333, 0.3803], ["N", 0.0, 0.0, 0.3803], ["N", 0.1667, 0.3333, 0.3803], ["N", 0.3333, 0.6667, 0.3803], ["N", 0.3333, 0.1667, 0.3803], ["N", 0.5, 0.5, 0.3803], ["N", 0.6667, 0.8333, 0.3803], ["N", 0.5, 0.0, 0.3803], ["N", 0.6667, 0.3333, 0.3803], ["N", 0.8333, 0.6667, 0.3803], ["N", 0.8333, 0.1667, 0.3803], ["Ga", 0.0, 0.5, 0.3423], ["Ga", 0.1667, 0.8333, 0.3423], ["Ga", 0.0, 0.0, 0.3423], ["Ga", 0.1667, 0.3333, 0.3423], ["Ga", 0.3333, 0.6667, 0.3423], ["Ga", 0.3333, 0.1667, 0.3423], ["Ga", 0.5, 0.5, 0.3423], ["Ga", 0.6667, 0.8333, 0.3423], ["Ga", 0.5, 0.0, 0.3423], ["Ga", 0.6667, 0.3333, 0.3423], ["Ga", 0.8333, 0.6667, 0.3423], ["Ga", 0.8333, 0.1667, 0.3423], ["N", 0.1667, 0.6667, 0.3299], ["N", 0.3333, 1.0, 0.3299], ["N", 0.1667, 0.1667, 0.3299], ["N", 0.3333, 0.5, 0.3299], ["N", 0.5, 0.8333, 0.3299], ["N", 0.5, 0.3333, 0.3299], ["N", 0.6667, 0.6667, 0.3299], ["N", 0.8333, 1.0, 0.3299], ["N", 0.6667, 0.1667, 0.3299], ["N", 0.8333, 0.5, 0.3299], ["N", 0.0, 0.8333, 0.3299], ["N", 1.0, 0.3333, 0.3299], ["H", 0.3333, 1.0, 0.3102], ["H", 0.1667, 0.1667, 0.3102], ["H", 0.3333, 0.5, 0.3102], ["H", 0.5, 0.8333, 0.3102], ["H", 0.6667, 0.6667, 0.3102], ["H", 0.6667, 0.1667, 0.3102], ["H", 0.8333, 0.5, 0.3102], ["H", 0.0, 0.8333, 0.3102], ["H", 1.0, 0.3333, 0.3102], ["Ga", 0.004, 0.4949, 0.997], ["Ga", 0.1585, 0.8279, 0.9971], ["Ga", 0.9948, 0.997, 0.9998], ["Ga", 0.1683, 0.3298, 0.0005], ["Ga", 0.3348, 0.6608, 0.9964], ["Ga", 0.3337, 0.1628, 0.9986], ["Ga", 0.4976, 0.4937, 0.0024], ["Ga", 0.6631, 0.8292, 0.0045], ["Ga", 0.4993, 0.9994, 0.9977], ["Ga", 0.6695, 0.3382, 0.9981], ["Ga", 0.8324, 0.6635, 0.0079], ["Ga", 0.8301, 0.1603, 0.0], ["N", 0.1683, 0.6649, 0.0104], ["N", 0.3283, 0.995, 0.0108], ["N", 0.165, 0.1601, 0.0118], ["N", 0.3323, 0.4984, 0.013], ["N", 0.4952, 0.8306, 0.0121], ["N", 0.4992, 0.3271, 0.0128], ["N", 0.6633, 0.6597, 0.0143], ["N", 0.8327, 0.9979, 0.0141], ["N", 0.6669, 0.1678, 0.0114], ["N", 0.8399, 0.4999, 0.0128], ["N", 0.998, 0.8336, 0.0127], ["N", 0.9994, 0.3272, 0.0115], ["Ga", 0.1674, 0.6666, 0.0486], ["Ga", 0.3328, 0.9995, 0.049], ["Ga", 0.1672, 0.1661, 0.0498], ["Ga", 0.3325, 0.5009, 0.0503], ["Ga", 0.4968, 0.8329, 0.0498], ["Ga", 0.4999, 0.3313, 0.0501], ["Ga", 0.6648, 0.6655, 0.052], ["Ga", 0.8345, 0.0013, 0.0511], ["Ga", 0.6661, 0.1663, 0.0493], ["Ga", 0.8345, 0.4971, 0.0507], ["Ga", 0.0028, 0.836, 0.0509], ["Ga", 0.9999, 0.3327, 0.0496], ["N", 0.0, 0.5, 0.0627], ["N", 0.1667, 0.8333, 0.0627], ["N", 0.0, 0.0, 0.0627], ["N", 0.1667, 0.3333, 0.0627], ["N", 0.3333, 0.6667, 0.0627], ["N", 0.3333, 0.1667, 0.0627], ["N", 0.5, 0.5, 0.0627], ["N", 0.6667, 0.8333, 0.0627], ["N", 0.5, 0.0, 0.0627], ["N", 0.6667, 0.3333, 0.0627], ["N", 0.8333, 0.6667, 0.0627], ["N", 0.8333, 0.1667, 0.0627], ["Ga", 0.0, 0.5, 0.1006], ["Ga", 0.1667, 0.8333, 0.1006], ["Ga", 0.0, 0.0, 0.1006], ["Ga", 0.1667, 0.3333, 0.1006], ["Ga", 0.3333, 0.6667, 0.1006], ["Ga", 0.3333, 0.1667, 0.1006], ["Ga", 0.5, 0.5, 0.1006], ["Ga", 0.6667, 0.8333, 0.1006], ["Ga", 0.5, 0.0, 0.1006], ["Ga", 0.6667, 0.3333, 0.1006], ["Ga", 0.8333, 0.6667, 0.1006], ["Ga", 0.8333, 0.1667, 0.1006], ["N", 0.1667, 0.6667, 0.113], ["N", 0.3333, 1.0, 0.113], ["N", 0.1667, 0.1667, 0.113], ["N", 0.3333, 0.5, 0.113], ["N", 0.5, 0.8333, 0.113], ["N", 0.5, 0.3333, 0.113], ["N", 0.6667, 0.6667, 0.113], ["N", 0.8333, 1.0, 0.113], ["N", 0.6667, 0.1667, 0.113], ["N", 0.8333, 0.5, 0.113], ["N", 0.0, 0.8333, 0.113], ["N", 1.0, 0.3333, 0.113], ["Ga", 0.1667, 0.6667, 0.151], ["Ga", 0.3333, 1.0, 0.151], ["Ga", 0.1667, 0.1667, 0.151], ["Ga", 0.3333, 0.5, 0.151], ["Ga", 0.5, 0.8333, 0.151], ["Ga", 0.5, 0.3333, 0.151], ["Ga", 0.6667, 0.6667, 0.151], ["Ga", 0.8333, 1.0, 0.151], ["Ga", 0.6667, 0.1667, 0.151], ["Ga", 0.8333, 0.5, 0.151], ["Ga", 0.0, 0.8333, 0.151], ["Ga", 1.0, 0.3333, 0.151], ["N", 0.0, 0.5, 0.1634], ["N", 0.1667, 0.8333, 0.1634], ["N", 0.0, 0.0, 0.1634], ["N", 0.1667, 0.3333, 0.1634], ["N", 0.3333, 0.6667, 0.1634], ["N", 0.3333, 0.1667, 0.1634], ["N", 0.5, 0.5, 0.1634], ["N", 0.6667, 0.8333, 0.1634], ["N", 0.5, 0.0, 0.1634], ["N", 0.6667, 0.3333, 0.1634], ["N", 0.8333, 0.6667, 0.1634], ["N", 0.8333, 0.1667, 0.1634], ["Ga", 0.0, 0.5, 0.2013], ["Ga", 0.1667, 0.8333, 0.2013], ["Ga", 0.0, 0.0, 0.2013], ["Ga", 0.1667, 0.3333, 0.2013], ["Ga", 0.3333, 0.6667, 0.2013], ["Ga", 0.3333, 0.1667, 0.2013], ["Ga", 0.5, 0.5, 0.2013], ["Ga", 0.6667, 0.8333, 0.2013], ["Ga", 0.5, 0.0, 0.2013], ["Ga", 0.6667, 0.3333, 0.2013], ["Ga", 0.8333, 0.6667, 0.2013], ["Ga", 0.8333, 0.1667, 0.2013], ["N", 0.1667, 0.6667, 0.2137], ["N", 0.3333, 1.0, 0.2137], ["N", 0.1667, 0.1667, 0.2137], ["N", 0.3333, 0.5, 0.2137], ["N", 0.5, 0.8333, 0.2137], ["N", 0.5, 0.3333, 0.2137], ["N", 0.6667, 0.6667, 0.2137], ["N", 0.8333, 1.0, 0.2137], ["N", 0.6667, 0.1667, 0.2137], ["N", 0.8333, 0.5, 0.2137], ["N", 0.0, 0.8333, 0.2137], ["N", 1.0, 0.3333, 0.2137], ["H", 0.3333, 1.0, 0.2335], ["H", 0.1667, 0.1667, 0.2335], ["H", 0.3333, 0.5, 0.2335], ["H", 0.5, 0.8333, 0.2335], ["H", 0.6667, 0.6667, 0.2335], ["H", 0.6667, 0.1667, 0.2335], ["H", 0.8333, 0.5, 0.2335], ["H", 0.0, 0.8333, 0.2335], ["H", 1.0, 0.3333, 0.2335], ["Sr", 0.3094, 0.8219, 0.9416], ["Sr", 0.6736, 0.1977, 0.9394], ["O", 0.1153, 0.3167, 0.6411], ["O", 0.2716, 0.7856, 0.7629], ["Si", 0.556, 0.2888, 0.8331], ["Sr", 0.1729, 0.5204, 0.6657], ["O", 0.8254, 0.5219, 0.7712], ["O", 0.6656, 0.4063, 0.8122], ["O", 0.5563, 0.1448, 0.8302], ["O", 0.3923, 0.2112, 0.5798], ["O", 0.5985, 0.9286, 0.8023], ["Sr", 0.1359, 0.5304, 0.8588], ["O", 0.9661, 0.4651, 0.6943], ["Si", 0.1164, 0.7664, 0.8944], ["Si", 0.1206, 0.7784, 0.8301], ["O", 0.3839, 0.915, 0.6398], ["O", 0.1527, 0.3436, 0.5802], ["O", 0.1892, 0.1437, 0.8771], ["Sr", 0.4496, 0.4834, 0.8047], ["O", 0.8748, 0.9182, 0.7006], ["Sr", 0.7698, 0.9831, 0.8854], ["O", 0.8087, 0.1101, 0.9645], ["O", 0.7934, 0.3717, 0.6334], ["O", 0.3363, 0.1926, 0.962], ["O", 0.1083, 0.3305, 0.6996], ["Sr", 0.2354, 0.8638, 0.7234], ["O", 0.8716, 0.3929, 0.8596], ["Sr", 0.8157, 0.6291, 0.8639], ["Si", 0.6872, 0.0048, 0.5908], ["Si", 0.9897, 0.9404, 0.7224], ["Si", 0.7419, 0.3712, 0.7863], ["O", 0.7009, 0.9873, 0.6212], ["Sr", 0.8934, 0.5842, 0.6558], ["O", 0.9568, 0.984, 0.9638], ["O", 0.0373, 0.0026, 0.5805], ["O", 0.0075, 0.4768, 0.9624], ["O", 0.406, 0.2805, 0.8308], ["Sr", 0.2695, 0.0499, 0.6673], ["Sr", 0.659, 0.9293, 0.699], ["Si", 0.694, 0.8603, 0.8105], ["O", 0.9703, 0.7607, 0.9008], ["O", 0.7472, 0.9146, 0.9266], ["O", 0.4302, 0.7356, 0.6666], ["Sr", 0.5362, 0.4921, 0.664], ["Sr", 0.1087, 0.057, 0.8335], ["Si", 0.3712, 0.8473, 0.6685], ["O", 0.9783, 0.7861, 0.8256], ["O", 0.6726, 0.8153, 0.8419], ["O", 0.9572, 0.3287, 0.7388], ["O", 0.2826, 0.4636, 0.7722], ["Sr", 0.3213, 0.0007, 0.6033], ["O", 0.0126, 0.521, 0.5769], ["O", 0.8126, 0.1478, 0.5784], ["O", 0.6741, 0.1538, 0.8828], ["Sr", 0.4351, 0.0068, 0.7905], ["Sr", 0.4635, 0.7656, 0.6183], ["O", 0.9777, 0.7907, 0.7319], ["O", 0.4111, 0.5796, 0.8448], ["Sr", 0.8982, 0.58, 0.9404], ["O", 0.4956, 0.0076, 0.9628], ["O", 0.1182, 0.8201, 0.9624], ["O", 0.155, 0.7926, 0.5807], ["O", 0.1504, 0.0416, 0.7101], ["Sr", 0.4197, 0.9797, 0.8658], ["Sr", 0.8897, 0.7823, 0.7793], ["O", 0.6063, 0.6449, 0.8811], ["Si", 0.7396, 0.3227, 0.8792], ["Sr", 0.1315, 0.4245, 0.931], ["Sr", 0.0878, 0.5334, 0.7768], ["Si", 0.084, 0.206, 0.8824], ["O", 0.7642, 0.4054, 0.9059], ["O", 0.8294, 0.1851, 0.6942], ["O", 0.686, 0.8219, 0.9699], ["O", 0.857, 0.978, 0.806], ["O", 0.701, 0.3819, 0.9645], ["O", 0.6477, 0.7185, 0.7935], ["Sr", 0.1241, 0.0205, 0.9288], ["Sr", 0.7888, 0.1026, 0.7627], ["O", 0.1753, 0.3757, 0.8831], ["Sr", 0.4554, 0.7323, 0.7653], ["O", 0.441, 0.2614, 0.6441], ["O", 0.3048, 0.6706, 0.5797], ["O", 0.6737, 0.5038, 0.5654], ["O", 0.4593, 0.9799, 0.6882], ["Si", 0.8039, 0.9649, 0.9554], ["O", 0.535, 0.9941, 0.5821], ["O", 0.6163, 0.3503, 0.8631], ["O", 0.1262, 0.6355, 0.9064], ["O", 0.2096, 0.7685, 0.6788], ["O", 0.1228, 0.7497, 0.8623], ["O", 0.2059, 0.331, 0.9654], ["O", 0.3612, 0.3825, 0.9241], ["O", 0.978, 0.0197, 0.7488], ["Sr", 0.4032, 0.3843, 0.8782], ["O", 0.6091, 0.9164, 0.741], ["O", 0.712, 0.6146, 0.6325], ["O", 0.2532, 0.9339, 0.8255], ["O", 0.4896, 0.479, 0.9669], ["O", 0.6185, 0.2385, 0.7711], ["O", 0.6924, 0.4589, 0.6867], ["Si", 0.1528, 0.6479, 0.5904], ["Sr", 0.8325, 0.5286, 0.724], ["Sr", 0.966, 0.336, 0.6097], ["Sr", 0.0032, 0.1225, 0.6698], ["Si", 0.9602, 0.3261, 0.7071], ["Sr", 0.2033, 0.2154, 0.6095], ["O", 0.4938, 0.8112, 0.8758], ["Si", 0.5346, 0.7069, 0.8611], ["Sr", 0.6197, 0.3889, 0.6085], ["O", 0.8574, 0.3274, 0.7955], ["O", 0.9742, 0.1499, 0.8575], ["Sr", 0.8001, 0.1771, 0.8316], ["O", 0.6771, 0.8595, 0.5787], ["O", 0.0004, 0.1479, 0.9092], ["O", 0.1449, 0.6204, 0.6211], ["Si", 0.3526, 0.3445, 0.9543], ["Sr", 0.6565, 0.235, 0.6687], ["O", 0.2516, 0.9145, 0.9024], ["Sr", 0.5425, 0.6661, 0.9354], ["Sr", 0.1607, 0.2705, 0.7415], ["O", 0.1274, 0.6488, 0.818], ["O", 0.0863, 0.9995, 0.6387], ["Sr", 0.8835, 0.8492, 0.6119], ["O", 0.3493, 0.6515, 0.9609]]}, "definitions": "The barrier for holes is the channel's valence edge less the insulator's, and that for electrons is the insulator's conduction edge less the channel's. By our own rule, the glass's valence edge passes over one filled level for every 20 anions, which in oxides usually puts it 0.2 to 0.7 eV under the highest, and with nitrogen can put it further. Its conduction edge passes over up to as many empty levels that are spread over fewer than ten atoms.", "run_times": ["r²SCAN and HSE06 on the channel's crystal (4 atoms): 11 s on 16 vCPUs (Intel Xeon).", "melt, quench and vibrations of the glass with PET-MAD, 6 runs (106 atoms): 1,825 to 1,887 s each on 4 vCPUs (AMD EPYC).", "r²SCAN relaxation of the glass in the DFT code, 6 runs (106 atoms): 138 to 912 s each on 16 vCPUs (AMD EPYC, Intel Xeon).", "levels of the glass in the DFT code, once with HSE06 and twice with dielectric-dependent PBE0, 6 runs (106 atoms): 237 to 476 s each on 16 vCPUs (AMD EPYC, Intel Xeon).", "melt and quench of the insulator on the channel with PET-MAD, 10 runs (292 atoms): 533 to 1,577 s each on 16 vCPUs (AMD EPYC, Intel Xeon).", "r²SCAN relaxation of the stack in the DFT code, 10 runs (382 atoms): 424 to 1,508 s each on 16 vCPUs (AMD EPYC, Intel Xeon)."]}